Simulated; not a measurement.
{"material": "monolayer Bi₂Te₃ on 1T-TaS₂", "family": "contacts to monolayer semiconductors", "design": {"channel": "Bi2Te3", "contact": "1T-TaS2", "face": null}, "system": "monolayer Bi₂Te₃ on 1T-TaS₂", "channel": "Bi₂Te₃", "contact": "1T-TaS₂", "contact_structure": "1T", "contact_face": "(0001)", "method": "One unstrained sheet on a slab of the contact, relaxed in r²SCAN+rVV10 by our DFT code, with 0.1 eV of Gaussian smearing, from a structure that the learned potential PET-MAD had chosen and relaxed. The Fermi level and the electrostatic potential are from r²SCAN+rVV10 single points in our DFT code. The work of separation is from r²SCAN+rVV10 single points on the whole and its two parts, in our DFT code. The free sheet's HSE06 band edges, from our DFT code, with spin–orbit shifts from HSE06 runs with and without the coupling in our DFT code, are placed by the electrostatic potential at the sheet's innermost atoms. The values are the cells' weighted mean. The contact's top face has distorted and its underside hasn't, so the change in the vacuum level is counted from that top face, with the sheet removed and the contact's atoms left in place. That face's work function is from a single point on each bare slab, in r²SCAN+rVV10 in our DFT code, and wasn't checked against experiment. The check against measurements used spin–orbit shifts from r²SCAN+rVV10 in VASP, and wasn't repeated with the shifts that are used here.", "check_against_measurements": {"summary": "Against published spectra of 18 monolayers on clean conductors (such as those of Bruix et al.), hole barriers were 0.20 eV off (root mean square, and 0.64 at worst), and the change from one channel to another 0.13 eV off, while three monolayer transistors' electron barriers (Xing et al. and Liu et al.) were 0.16 to 0.63 eV under the calculated ones. The change from one contact to another is much less sure: in those spectra it was 0.23 eV off, no better than predicting no change (0.20), and in devices, mostly of thicker flakes that were calculated as one sheet, it was 0.34 eV off against 0.42, a gain that rests on one laboratory's series, with only 5 of 14 large calculated changes measured at half their size or more. One more measured contact gave no result, as its relaxation didn't settle. A later comparison, with one spectrum each of MoSSe, WSSe, PtTe₂, phosphorene, arsenene and PbI₂ (such as that of Sakano et al.), was worse: their hole barriers were 0.38 eV off (0.73 for phosphorene), and a change of channel 0.41 eV, against 0.73 for predicting none. Beyond those, only the dichalcogenides of Mo and W, PtSe₂, InSe and GaSe were compared. The other properties, the metallic compounds and most of the other contacts weren't.", "properties": {"electron barrier": {"bar": "missed, with an error of 0.23 eV in a change of contact in spectra, against 0.20 for predicting no change, though it met the bar in devices and, over all the spectra, for a change of channel", "least_change_taken_as_resolved": "0.45 eV"}, "hole barrier": {"bar": "missed, with an error of 0.23 eV in a change of contact in spectra, against 0.20 for predicting no change, though it met the bar in devices and, over all the spectra, for a change of channel", "least_change_taken_as_resolved": "0.45 eV"}}, "failed": {"a barrier's change between two contacts, against spectra": "an error in a change of 0.23 eV, against a bar of 0.40 and 0.20 for predicting no change, though it beat that against devices"}}, "limits": "This is an ideal, clean and static contact to an undoped sheet, unlike a metal that is evaporated straight onto one. The free sheet's edges are moved rigidly, which leaves out the contact's screening of the gap and the mixing of their states. Barriers read from transistors can be far lower. Only pure Fe, Co and Ni have spin, and no charge density wave is looked for, though a contact's free top layer can relax into one. The sheet can shift one thin slab's work function by up to about 0.3 eV.", "definitions": "The electron barrier is the sheet's conduction edge less the Fermi level, and the hole barrier the Fermi level less its valence edge. The spacing is between the two facing planes of atoms. The work of separation parts the two without letting either relax.", "free_sheet": {"structure": "quintuple layer", "lattice_A": [4.372, 4.372], "ionisation_energy_eV": 5.577, "electron_affinity_eV": 5.139}, "values": {"electron_barrier_eV": -0.058, "hole_barrier_eV": 0.496, "work_function_of_slab_underside_eV": 5.205, "work_function_of_bare_top_face_eV": 5.306, "vacuum_level_change_on_adding_sheet_eV": -0.223, "rigid_work_of_separation_J_per_m2": 0.276, "spacing_between_outer_planes_A": 3.319}, "cells": [{"contact_thickness": "2 layers", "contact_strains": [-0.018, -0.018], "area_A2": 66.22, "weight": 0.277, "values": {"electron_barrier_eV": -0.133, "hole_barrier_eV": 0.571, "work_function_of_slab_underside_eV": 5.191, "work_function_of_bare_top_face_eV": 5.273, "vacuum_level_change_on_adding_sheet_eV": -0.263, "rigid_work_of_separation_J_per_m2": 0.288, "spacing_between_outer_planes_A": 3.294}, "largest_force_eV_per_A": 0.031, "structure_from_learned_potential": {"cell_A": [[8.744, 0.0, 0.0], [-4.372, 7.573, 0.0], [0.0, 0.0, 34.385]], "symbols": ["Bi", "Bi", "Te", "Te", "Te", "Bi", "Bi", "Te", "Te", "Te", "Bi", "Bi", "Te", "Te", "Te", "Bi", "Bi", "Te", "Te", "Te", "S", "S", "S", "S", "S", "S", "S", "Ta", "Ta", "Ta", "Ta", "Ta", "Ta", "Ta", "S", "S", "S", "S", "S", "S", "S", "S", "S", "S", "S", "S", "S", "S", "Ta", "Ta", "Ta", "Ta", "Ta", "Ta", "Ta", "S", "S", "S", "S", "S", "S", "S"], "positions_A": [[-0.301, 0.922, 25.662], [-0.298, 3.461, 21.519], [1.878, 2.184, 23.589], [-0.303, 0.954, 19.798], [-0.296, 3.449, 27.382], [-2.483, 4.711, 25.66], [-2.482, 7.238, 21.503], [-0.299, 5.988, 23.588], [-2.504, 4.699, 19.8], [-2.486, 7.238, 27.385], [4.071, 0.926, 25.661], [4.067, 3.446, 21.519], [6.259, 2.189, 23.59], [4.096, 0.922, 19.798], [4.073, 3.458, 27.382], [1.886, 4.711, 25.658], [1.898, 7.234, 21.516], [4.084, 5.972, 23.589], [1.887, 4.714, 19.787], [1.881, 7.237, 27.383], [-0.01, -0.046, 16.321], [3.078, 1.121, 16.318], [0.624, 3.247, 16.388], [-1.826, 5.44, 16.321], [6.245, 2.171, 16.355], [3.747, 4.337, 16.387], [1.244, 6.494, 16.385], [1.093, 1.463, 14.808], [4.377, 2.571, 14.807], [1.871, 4.685, 14.824], [-0.538, 6.979, 14.807], [-1.221, 3.596, 14.806], [5.057, 5.641, 14.809], [6.826, 0.357, 14.806], [-0.666, 1.804, 13.221], [2.467, 2.88, 13.296], [0.009, 5.089, 13.294], [-2.5, 7.22, 13.314], [5.645, 3.95, 13.22], [3.144, 6.115, 13.301], [5.007, 0.766, 13.218], [0.0, 0.0, 10.089], [3.123, 1.082, 10.089], [0.625, 3.245, 10.089], [-1.874, 5.409, 10.089], [6.246, 2.164, 10.089], [3.748, 4.327, 10.089], [1.249, 6.491, 10.089], [1.249, 1.442, 8.55], [4.372, 2.524, 8.55], [1.874, 4.688, 8.55], [-0.625, 6.851, 8.55], [-1.249, 3.606, 8.55], [4.997, 5.77, 8.55], [6.87, 0.361, 8.55], [-0.625, 1.803, 7.0], [2.498, 2.885, 7.0], [0.0, 5.048, 7.0], [-2.498, 7.212, 7.0], [5.621, 3.967, 7.0], [3.123, 6.13, 7.0], [4.997, 0.721, 7.0]]}, "structure_after_dft": {"cell_A": [[8.744, 0.0, 0.0], [-4.372, 7.573, 0.0], [0.0, 0.0, 34.385]], "symbols": ["Bi", "Bi", "Te", "Te", "Te", "Bi", "Bi", "Te", "Te", "Te", "Bi", "Bi", "Te", "Te", "Te", "Bi", "Bi", "Te", "Te", "Te", "S", "S", "S", "S", "S", "S", "S", "Ta", "Ta", "Ta", "Ta", "Ta", "Ta", "Ta", "S", "S", "S", "S", "S", "S", "S", "S", "S", "S", "S", "S", "S", "S", "Ta", "Ta", "Ta", "Ta", "Ta", "Ta", "Ta", "S", "S", "S", "S", "S", "S", "S"], "positions_A": [[-0.3, 0.927, 25.447], [-0.302, 3.456, 21.342], [1.874, 2.18, 23.389], [-0.304, 0.957, 19.615], [-0.295, 3.449, 27.16], [-2.486, 4.713, 25.446], [-2.486, 7.237, 21.315], [-0.301, 5.989, 23.388], [-2.51, 4.693, 19.617], [-2.486, 7.237, 27.165], [4.072, 0.926, 25.447], [4.068, 3.446, 21.343], [6.258, 2.188, 23.397], [4.101, 0.916, 19.616], [4.071, 3.456, 27.16], [1.886, 4.713, 25.439], [1.892, 7.236, 21.341], [4.085, 5.969, 23.389], [1.886, 4.712, 19.619], [1.882, 7.234, 27.161], [-0.013, -0.06, 16.29], [3.074, 1.126, 16.29], [0.62, 3.246, 16.344], [-1.817, 5.431, 16.288], [6.245, 2.164, 16.362], [3.747, 4.328, 16.34], [1.245, 6.495, 16.345], [1.068, 1.434, 14.779], [4.422, 2.554, 14.774], [1.867, 4.691, 14.773], [-0.546, 7.017, 14.779], [-1.249, 3.549, 14.774], [5.094, 5.62, 14.778], [6.817, 0.387, 14.776], [-0.664, 1.799, 13.163], [2.479, 2.875, 13.284], [-0.004, 5.073, 13.282], [-2.501, 7.213, 13.27], [5.643, 3.939, 13.161], [3.14, 6.121, 13.283], [5.01, 0.758, 13.16], [0.0, 0.0, 10.314], [3.123, 1.082, 10.314], [0.625, 3.245, 10.314], [-1.874, 5.409, 10.314], [6.246, 2.164, 10.314], [3.748, 4.327, 10.314], [1.249, 6.491, 10.314], [1.249, 1.442, 8.772], [4.372, 2.524, 8.772], [1.874, 4.688, 8.772], [-0.625, 6.851, 8.772], [-1.249, 3.606, 8.772], [4.997, 5.77, 8.772], [6.87, 0.361, 8.772], [-0.625, 1.803, 7.224], [2.498, 2.885, 7.224], [0.0, 5.048, 7.224], [-2.498, 7.212, 7.224], [5.621, 3.967, 7.224], [3.123, 6.13, 7.224], [4.997, 0.721, 7.224]]}}, {"contact_thickness": "2 layers", "contact_strains": [0.0444, -0.0306], "area_A2": 198.65, "weight": 0.723, "values": {"electron_barrier_eV": -0.03, "hole_barrier_eV": 0.467, "work_function_of_slab_underside_eV": 5.211, "work_function_of_bare_top_face_eV": 5.318, "vacuum_level_change_on_adding_sheet_eV": -0.207, "rigid_work_of_separation_J_per_m2": 0.272, "spacing_between_outer_planes_A": 3.328}, "largest_force_eV_per_A": 0.026, "structure_from_learned_potential": {"cell_A": [[-13.116, 0.0, 0.0], [4.372, -15.145, 0.0], [0.0, 0.0, 34.255]], "symbols": ["Bi", "Bi", "Te", "Te", "Te", "Bi", "Bi", "Te", "Te", "Te", "Bi", "Bi", "Te", "Te", "Te", "Bi", "Bi", "Te", "Te", "Te", "Bi", "Bi", "Te", "Te", "Te", "Bi", "Bi", "Te", "Te", "Te", "Bi", "Bi", "Te", "Te", "Te", "Bi", "Bi", "Te", "Te", "Te", "Bi", "Bi", "Te", "Te", "Te", "Bi", "Bi", "Te", "Te", "Te", "Bi", "Bi", "Te", "Te", "Te", "Bi", "Bi", "Te", "Te", "Te", "S", "S", "S", "S", "S", "S", "S", "S", "S", "S", "S", "S", "S", "S", "S", "S", "S", "S", "S", "S", "Ta", "Ta", "Ta", "Ta", "Ta", "Ta", "Ta", "Ta", "Ta", "Ta", "Ta", "Ta", "Ta", "Ta", "Ta", "Ta", "Ta", "Ta", "Ta", "Ta", "S", "S", "S", "S", "S", "S", "S", "S", "S", "S", "S", "S", "S", "S", "S", "S", "S", "S", "S", "S", "S", "S", "S", "S", "S", "S", "S", "S", "S", "S", "S", "S", "S", "S", "S", "S", "S", "S", "S", "S", "Ta", "Ta", "Ta", "Ta", "Ta", "Ta", "Ta", "Ta", "Ta", "Ta", "Ta", "Ta", "Ta", "Ta", "Ta", "Ta", "Ta", "Ta", "Ta", "Ta", "S", "S", "S", "S", "S", "S", "S", "S", "S", "S", "S", "S", "S", "S", "S", "S", "S", "S", "S", "S"], "positions_A": [[-12.515, -21.21, 25.523], [-12.512, -18.676, 21.367], [-10.332, -19.945, 23.446], [-12.524, -21.21, 19.658], [-12.517, -18.685, 27.25], [-14.7, -17.423, 25.528], [-14.697, -14.9, 21.395], [-12.506, -16.163, 23.454], [-14.719, -17.407, 19.662], [-14.702, -14.9, 27.254], [-16.887, -13.635, 25.532], [-16.885, -11.119, 21.39], [-14.7, -12.373, 23.465], [-16.888, -13.645, 19.684], [-16.887, -11.108, 27.254], [-8.145, -21.212, 25.523], [-8.139, -18.676, 21.376], [-5.962, -19.943, 23.453], [-8.126, -21.206, 19.661], [-8.145, -18.684, 27.251], [-10.33, -17.425, 25.529], [-10.324, -14.889, 21.369], [-8.149, -16.16, 23.46], [-10.32, -17.399, 19.65], [-10.33, -14.901, 27.255], [-12.514, -13.638, 25.532], [-12.508, -11.117, 21.379], [-10.329, -12.376, 23.467], [-12.524, -13.629, 19.657], [-12.517, -11.11, 27.252], [-14.701, -9.851, 25.526], [-14.697, -7.328, 21.37], [-12.52, -8.585, 23.457], [-14.698, -9.87, 19.665], [-14.703, -7.321, 27.25], [-3.77, -21.211, 25.524], [-3.771, -18.68, 21.389], [-1.576, -19.945, 23.446], [-3.777, -21.203, 19.664], [-3.771, -18.681, 27.249], [-5.96, -17.424, 25.53], [-5.962, -14.893, 21.392], [-3.773, -16.156, 23.459], [-5.949, -17.406, 19.668], [-5.957, -14.898, 27.254], [-8.145, -13.637, 25.533], [-8.143, -11.118, 21.382], [-5.955, -12.371, 23.468], [-8.135, -13.625, 19.648], [-8.143, -11.107, 27.252], [-10.329, -9.853, 25.525], [-10.323, -7.329, 21.381], [-8.139, -8.586, 23.46], [-10.324, -9.856, 19.655], [-10.33, -7.318, 27.246], [-5.957, -9.849, 25.529], [-5.958, -7.331, 21.378], [-3.766, -8.583, 23.456], [-5.962, -9.869, 19.664], [-5.956, -7.318, 27.249], [-0.062, 0.189, 16.15], [-3.387, 0.145, 16.195], [-1.83, -2.887, 16.039], [-0.274, -5.927, 16.098], [1.258, -8.93, 16.307], [2.728, -11.973, 16.253], [-6.633, 0.162, 16.345], [-5.106, -2.859, 16.143], [-3.578, -5.926, 16.029], [-2.036, -8.97, 16.145], [-0.504, -11.933, 16.317], [-9.872, 0.159, 16.383], [-8.378, -2.897, 16.314], [-6.831, -5.882, 16.171], [-5.309, -8.973, 16.142], [-3.767, -11.992, 16.348], [-11.62, -2.863, 16.2], [-10.112, -5.934, 16.296], [-8.627, -8.904, 16.29], [-7.026, -11.929, 16.205], [-1.754, -0.736, 14.689], [-5.185, -0.765, 14.698], [-3.622, -3.926, 14.597], [-1.876, -7.091, 14.648], [-0.232, -10.045, 14.751], [0.974, -12.95, 14.717], [-8.261, -0.9, 14.79], [-6.874, -3.822, 14.674], [-5.42, -7.08, 14.671], [-3.67, -10.262, 14.697], [-2.133, -13.031, 14.776], [-11.348, -0.78, 14.742], [-9.907, -4.044, 14.765], [-8.527, -6.956, 14.694], [-7.156, -9.884, 14.718], [-5.258, -13.147, 14.775], [-0.03, -3.896, 14.686], [1.528, -7.086, 14.735], [-10.256, -9.966, 14.727], [-8.722, -12.742, 14.76], [-0.051, -1.889, 13.286], [-3.403, -1.884, 13.238], [-1.823, -4.979, 13.252], [-0.24, -8.044, 13.205], [1.243, -11.061, 13.167], [2.763, -13.974, 13.246], [-6.682, -1.919, 13.173], [-5.196, -5.009, 13.178], [-3.611, -8.078, 13.256], [-2.001, -11.052, 13.234], [-0.546, -14.046, 13.171], [-9.912, -1.974, 13.272], [-8.395, -4.988, 13.152], [-6.925, -8.041, 13.098], [-5.374, -11.084, 13.284], [-3.76, -14.093, 13.216], [-11.628, -5.024, 13.232], [-10.119, -8.042, 13.137], [-8.632, -10.995, 13.13], [-7.073, -14.0, 13.299], [0.0, 0.0, 10.008], [-3.279, 0.0, 10.008], [-1.749, -3.029, 10.008], [-0.219, -6.058, 10.008], [1.312, -9.087, 10.008], [2.842, -12.116, 10.008], [-6.558, 0.0, 10.008], [-5.028, -3.029, 10.008], [-3.498, -6.058, 10.008], [-1.967, -9.087, 10.008], [-0.437, -12.116, 10.008], [-9.837, 0.0, 10.008], [-8.307, -3.029, 10.008], [-6.777, -6.058, 10.008], [-5.246, -9.087, 10.008], [-3.716, -12.116, 10.008], [-11.586, -3.029, 10.008], [-10.056, -6.058, 10.008], [-8.526, -9.087, 10.008], [-6.995, -12.116, 10.008], [-1.676, -1.01, 8.506], [-4.955, -1.01, 8.506], [-3.425, -4.039, 8.506], [-1.895, -7.068, 8.506], [-0.364, -10.097, 8.506], [1.166, -13.126, 8.506], [-8.234, -1.01, 8.506], [-6.704, -4.039, 8.506], [-5.174, -7.068, 8.506], [-3.643, -10.097, 8.506], [-2.113, -13.126, 8.506], [-11.513, -1.01, 8.506], [-9.983, -4.039, 8.506], [-8.453, -7.068, 8.506], [-6.922, -10.097, 8.506], [-5.392, -13.126, 8.506], [-0.146, -4.039, 8.506], [1.384, -7.068, 8.506], [-10.202, -10.097, 8.506], [-8.671, -13.126, 8.506], [-0.073, -2.019, 7.0], [-3.352, -2.019, 7.0], [-1.822, -5.048, 7.0], [-0.292, -8.078, 7.0], [1.239, -11.106, 7.0], [2.769, -14.136, 7.0], [-6.631, -2.019, 7.0], [-5.101, -5.048, 7.0], [-3.57, -8.078, 7.0], [-2.04, -11.106, 7.0], [-0.51, -14.136, 7.0], [-9.91, -2.019, 7.0], [-8.38, -5.048, 7.0], [-6.85, -8.078, 7.0], [-5.319, -11.106, 7.0], [-3.789, -14.136, 7.0], [-11.659, -5.048, 7.0], [-10.129, -8.078, 7.0], [-8.598, -11.106, 7.0], [-7.068, -14.136, 7.0]]}, "structure_after_dft": {"cell_A": [[-13.116, 0.0, 0.0], [4.372, -15.145, 0.0], [0.0, 0.0, 34.255]], "symbols": ["Bi", "Bi", "Te", "Te", "Te", "Bi", "Bi", "Te", "Te", "Te", "Bi", "Bi", "Te", "Te", "Te", "Bi", "Bi", "Te", "Te", "Te", "Bi", "Bi", "Te", "Te", "Te", "Bi", "Bi", "Te", "Te", "Te", "Bi", "Bi", "Te", "Te", "Te", "Bi", "Bi", "Te", "Te", "Te", "Bi", "Bi", "Te", "Te", "Te", "Bi", "Bi", "Te", "Te", "Te", "Bi", "Bi", "Te", "Te", "Te", "Bi", "Bi", "Te", "Te", "Te", "S", "S", "S", "S", "S", "S", "S", "S", "S", "S", "S", "S", "S", "S", "S", "S", "S", "S", "S", "S", "Ta", "Ta", "Ta", "Ta", "Ta", "Ta", "Ta", "Ta", "Ta", "Ta", "Ta", "Ta", "Ta", "Ta", "Ta", "Ta", "Ta", "Ta", "Ta", "Ta", "S", "S", "S", "S", "S", "S", "S", "S", "S", "S", "S", "S", "S", "S", "S", "S", "S", "S", "S", "S", "S", "S", "S", "S", "S", "S", "S", "S", "S", "S", "S", "S", "S", "S", "S", "S", "S", "S", "S", "S", "Ta", "Ta", "Ta", "Ta", "Ta", "Ta", "Ta", "Ta", "Ta", "Ta", "Ta", "Ta", "Ta", "Ta", "Ta", "Ta", "Ta", "Ta", "Ta", "Ta", "S", "S", "S", "S", "S", "S", "S", "S", "S", "S", "S", "S", "S", "S", "S", "S", "S", "S", "S", "S"], "positions_A": [[-12.502, -21.221, 25.336], [-12.501, -18.691, 21.222], [-10.318, -19.956, 23.271], [-12.505, -21.23, 19.513], [-12.503, -18.696, 27.049], [-14.688, -17.432, 25.333], [-14.691, -14.903, 21.24], [-12.497, -16.17, 23.275], [-14.709, -17.416, 19.522], [-14.686, -14.916, 27.053], [-16.876, -13.645, 25.349], [-16.881, -11.13, 21.23], [-14.692, -12.381, 23.295], [-16.876, -13.65, 19.514], [-16.874, -11.125, 27.065], [-8.132, -21.22, 25.342], [-8.125, -18.688, 21.227], [-5.95, -19.956, 23.287], [-8.107, -21.229, 19.526], [-8.133, -18.692, 27.056], [-10.316, -17.432, 25.337], [-10.308, -14.904, 21.218], [-8.132, -16.169, 23.282], [-10.306, -17.416, 19.502], [-10.318, -14.914, 27.056], [-12.501, -13.645, 25.338], [-12.494, -11.13, 21.246], [-10.309, -12.388, 23.297], [-12.506, -13.632, 19.516], [-12.502, -11.125, 27.058], [-14.69, -9.861, 25.346], [-14.686, -7.343, 21.231], [-12.508, -8.598, 23.299], [-14.677, -9.885, 19.527], [-14.692, -7.332, 27.059], [-3.758, -21.223, 25.334], [-3.762, -18.692, 21.242], [-1.565, -19.962, 23.272], [-3.774, -21.224, 19.524], [-3.756, -18.696, 27.048], [-5.946, -17.432, 25.344], [-5.948, -14.902, 21.227], [-3.762, -16.167, 23.283], [-5.933, -17.421, 19.515], [-5.944, -14.912, 27.062], [-8.13, -13.647, 25.345], [-8.125, -11.132, 21.22], [-5.944, -12.386, 23.293], [-8.124, -13.64, 19.49], [-8.129, -11.123, 27.06], [-10.316, -9.864, 25.339], [-10.312, -7.346, 21.247], [-8.122, -8.608, 23.294], [-10.316, -9.867, 19.519], [-10.316, -7.332, 27.052], [-5.944, -9.863, 25.344], [-5.946, -7.347, 21.225], [-3.757, -8.6, 23.283], [-5.95, -9.88, 19.498], [-5.943, -7.332, 27.053], [-0.124, 0.155, 16.083], [-3.426, 0.171, 16.163], [-1.88, -2.878, 15.99], [-0.307, -5.855, 16.133], [1.212, -8.847, 16.294], [2.689, -11.925, 16.229], [-6.642, 0.208, 16.308], [-5.156, -2.845, 16.122], [-3.627, -5.876, 15.97], [-2.032, -8.855, 16.185], [-0.526, -11.883, 16.306], [-9.879, 0.22, 16.299], [-8.4, -2.832, 16.294], [-6.903, -5.846, 16.169], [-5.363, -8.89, 16.044], [-3.753, -11.878, 16.285], [-11.661, -2.826, 16.208], [-10.154, -5.842, 16.287], [-8.663, -8.874, 16.231], [-7.112, -11.939, 16.114], [-1.897, -0.786, 14.63], [-5.203, -0.82, 14.641], [-3.672, -3.836, 14.559], [-1.852, -7.008, 14.62], [-0.27, -9.988, 14.739], [0.956, -12.926, 14.676], [-8.195, -0.915, 14.759], [-6.935, -3.856, 14.636], [-5.467, -6.893, 14.602], [-3.571, -10.034, 14.696], [-2.052, -13.025, 14.766], [-11.354, -0.857, 14.731], [-9.922, -3.945, 14.727], [-8.629, -6.881, 14.666], [-7.212, -9.926, 14.684], [-5.256, -13.008, 14.758], [-0.028, -3.925, 14.652], [1.487, -6.966, 14.718], [-10.372, -9.897, 14.691], [-8.926, -12.92, 14.697], [-0.069, -1.868, 13.276], [-3.45, -1.886, 13.1], [-1.838, -4.918, 13.218], [-0.265, -7.999, 13.171], [1.208, -11.026, 13.131], [2.682, -14.017, 13.138], [-6.708, -1.929, 13.101], [-5.222, -4.959, 13.085], [-3.623, -7.98, 13.227], [-2.023, -11.017, 13.208], [-0.564, -14.04, 13.124], [-9.901, -1.922, 13.201], [-8.443, -4.978, 13.097], [-6.973, -8.028, 13.116], [-5.361, -11.0, 13.3], [-3.784, -14.034, 13.228], [-11.635, -4.97, 13.162], [-10.163, -8.015, 13.114], [-8.701, -11.034, 13.148], [-7.081, -13.994, 13.329], [0.0, 0.0, 10.228], [-3.279, 0.0, 10.228], [-1.749, -3.029, 10.228], [-0.219, -6.058, 10.228], [1.312, -9.087, 10.228], [2.842, -12.116, 10.228], [-6.558, 0.0, 10.228], [-5.028, -3.029, 10.228], [-3.498, -6.058, 10.228], [-1.967, -9.087, 10.228], [-0.437, -12.116, 10.228], [-9.837, 0.0, 10.228], [-8.307, -3.029, 10.228], [-6.777, -6.058, 10.228], [-5.246, -9.087, 10.228], [-3.716, -12.116, 10.228], [-11.586, -3.029, 10.228], [-10.056, -6.058, 10.228], [-8.526, -9.087, 10.228], [-6.995, -12.116, 10.228], [-1.676, -1.01, 8.72], [-4.955, -1.01, 8.72], [-3.425, -4.039, 8.72], [-1.895, -7.068, 8.72], [-0.364, -10.097, 8.72], [1.166, -13.126, 8.72], [-8.234, -1.01, 8.72], [-6.704, -4.039, 8.72], [-5.174, -7.068, 8.72], [-3.643, -10.097, 8.72], [-2.113, -13.126, 8.72], [-11.513, -1.01, 8.72], [-9.983, -4.039, 8.72], [-8.453, -7.068, 8.72], [-6.922, -10.097, 8.72], [-5.392, -13.126, 8.72], [-0.146, -4.039, 8.72], [1.384, -7.068, 8.72], [-10.202, -10.097, 8.72], [-8.671, -13.126, 8.72], [-0.073, -2.019, 7.206], [-3.352, -2.019, 7.206], [-1.822, -5.048, 7.206], [-0.292, -8.078, 7.206], [1.239, -11.106, 7.206], [2.769, -14.136, 7.206], [-6.631, -2.019, 7.206], [-5.101, -5.048, 7.206], [-3.57, -8.078, 7.206], [-2.04, -11.106, 7.206], [-0.51, -14.136, 7.206], [-9.91, -2.019, 7.206], [-8.38, -5.048, 7.206], [-6.85, -8.078, 7.206], [-5.319, -11.106, 7.206], [-3.789, -14.136, 7.206], [-11.659, -5.048, 7.206], [-10.129, -8.078, 7.206], [-8.598, -11.106, 7.206], [-7.068, -14.136, 7.206]]}}], "notes_on_the_results": {"notes": ["in the first cell, the contact's top layer has distorted, by up to 0.18 Å, as in a charge density wave that fits this cell or by the sheet's pull, while the slab's bottom was held flat, so the barriers include any change that this makes in the contact", "in the second cell, the contact's top layer has distorted, by up to 0.24 Å, as in a charge density wave that fits this cell or by the sheet's pull, while the slab's bottom was held flat, so the barriers include any change that this makes in the contact"]}, "run_times": ["starting structure from the learned potential PET-MAD, 2 runs (62 to 180 atoms): 36 to 114 s each on 16 vCPUs (AMD EPYC).", "r²SCAN+rVV10 relaxation in our DFT code (62 atoms): 994 s on 16 vCPUs (AMD EPYC).", "r²SCAN+rVV10 single point in our DFT code (62 atoms): 137 s on 16 vCPUs (AMD EPYC).", "r²SCAN+rVV10 single points on the whole and its two parts in our DFT code (62 atoms): 167 s on 16 vCPUs (Intel Xeon).", "r²SCAN+rVV10 relaxation in our DFT code (180 atoms): 4,378 s on 60 vCPUs (AMD EPYC).", "r²SCAN+rVV10 single point in our DFT code (180 atoms): 267 s on 60 vCPUs (AMD EPYC).", "r²SCAN+rVV10 single points on the whole and its two parts in our DFT code (180 atoms): 579 s on 60 vCPUs (Intel Xeon).", "single point in r²SCAN+rVV10, in our DFT code (42 atoms): 128 s on 8 vCPUs (Intel Xeon).", "single point in r²SCAN+rVV10, in our DFT code (120 atoms): 102 s on 32 vCPUs (AMD EPYC).", "HSE06 run on the free sheet of Bi₂Te₃ for its spin–orbit shifts, without the coupling, started from r²SCAN, in our DFT code (5 atoms): 61 s on 16 vCPUs (Intel Xeon).", "HSE06 run on the free sheet of Bi₂Te₃ for its spin–orbit shifts, with the coupling, started from r²SCAN, in our DFT code (5 atoms): 1,877 s on 16 vCPUs (Intel Xeon)."]}